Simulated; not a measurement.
{"formula": "Y3BiO6", "space_group": "Cmc2_1", "property": "refractive index and optical absorption", "method": {"name": "r²SCAN with spin–orbit coupling, by independent particles, with the shift that would give HSE06's gap without the coupling, and without excitons, local fields or phonons", "program": "dft", "known_error": "In our tests it missed 15 measured gaps of compounds of Tl, Pb or Bi by 0.4 eV on average, mostly too low, and eight refractive indices were 4% too high."}, "notes": ["Each transition is smeared by 0.1 eV, which limits how well an onset is placed.", "The remaining notes are on the crystal's structure and ground state.", "With spin–orbit coupling a gap in r²SCAN is usually too narrow, so it needn't be nearer the real one than the gap without."], "structure": {"cell": {"a": 8.876, "b": 11.233, "c": 5.795}, "sites": [["Y", "4a", 0, 0.0999, 0], ["Y", "8b", 0.1956, 0.3942, 0.0501], ["Bi", "4a", 0, 0.3213, 0.5672], ["O", "4a", 0, 0.2788, 0.165], ["O", "4a", 0, 0.4783, 0.8132], ["O", "8b", 0.1629, 0.0196, 0.2705], ["O", "8b", 0.1678, 0.2321, 0.7713]], "relaxed_in": "r²SCAN", "starting_structure": "a calculated one from the Alexandria database"}, "values": {"refractive_index_at_long_wavelengths": 2.19, "electronic_permittivity": 4.81, "refractive_index_at_589_nm": 2.33, "refractive_index_at_589_nm_by_polarisation": {"along a": 2.26, "along b": 2.35, "along c": 2.37}, "birefringence_at_long_wavelengths": 0.105, "birefringence_at_589_nm": 0.108, "abbe_number": null, "onset_of_direct_absorption_at_1_per_μm_eV": 2.43, "onset_above_band_gap_eV": 0.05, "onset_of_direct_absorption_at_10_per_μm_eV": 3.19, "direct_absorption_at_589_nm_per_μm": 0, "efficiency_of_an_ideal_solar_cell_0.5_μm_thick_by_direct_absorption_percent": 13.4}, "ground_state": {"method": "r²SCAN", "program": "dft", "energy_above_hull_meV_per_atom": 96, "magnetic_order": "none"}, "notes_on_the_results": {"notes": ["Every transition is moved up by 0.59 eV, which without the coupling would make the least direct gap 2.73 eV, as in HSE06. The coupling narrows r²SCAN's least direct gap by 0.34 eV, to 1.80 eV, which the shift makes 2.38 eV. It narrows r²SCAN's band gap by 0.34 eV, and the same change turns the 2.73 eV in HSE06 into 2.38 eV.", "Some polarisation reaches 1 per μm at 2.39 eV, and at 2.55 eV all of them do, a spread of 0.16 eV. By axis, it is first reached at 2.39 eV along a, 2.43 eV along b and 2.55 eV along c.", "Up to 9 eV, the mean ε₂, smoothed, has peaks of 1.9 at 3.6 eV and 5.1 at 8.3 eV.", "The mean index rises by 0.1625 from 656 to 486 nm, for an Abbe number of 8.2, which doesn't count, since the crystal absorbs at or near those wavelengths.", "Sunlight (AM1.5G) offers 7.7 mA/cm² above the band gap of 2.38 eV, of which a film 500 nm thick on a mirror, with no reflection at its front, absorbs 7.0. With only the radiative loss of a perfect absorber with that gap, a film's efficiency would be 13.4%.", "Without the coupling, by the same functional and shift, absorption would reach 1 per μm at 2.82 eV, which is 0.09 eV above its band gap of 2.73 eV; the spread between polarisations would be 0.47 eV; the index at 589 nm would be 2.26; a film's efficiency would be 6.6%.", "The remaining notes are on the crystal's structure and ground state.", "Without spin–orbit coupling, a wide gap in r²SCAN of an oxide of Bi is typically within about 10% of the measured edge of absorption."]}, "run_times": {"this_property": ["r²SCAN single point (20 atoms, 36 k-points): 15 s on 4 vCPUs (AMD EPYC).", "HSE06 single point with band energies (20 atoms, 36 k-points, bands at 5 k-points): 49 s on 16 vCPUs (AMD EPYC).", "r²SCAN+SOC single point with band energies (20 atoms, 36 k-points, with a search for the band edges over many further k-points): 33 s on 16 vCPUs (AMD EPYC).", "r²SCAN+SOC single point with independent-particle optics (20 atoms, 64 k-points, 1,728-point k-mesh for the optics, 184 empty bands): 32 min on 32 vCPUs (AMD EPYC).", "r²SCAN single point with independent-particle optics (20 atoms, 64 k-points, 1,728-point k-mesh for the optics, 92 empty bands): 5.2 min on 16 vCPUs (AMD EPYC).", "r²SCAN single point with independent-particle optics (20 atoms, 75 k-points, 92 empty bands): 8.1 min on 4 vCPUs (AMD EPYC).", "Together these used 19 vCPU-hours."]}}